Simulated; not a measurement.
{"formula": "NaAlSi3O8", "space_group": "P-1", "property": "band gap under pressure", "method": {"name": "r²SCAN, from cells of slightly less and more volume with the shape and atoms relaxed, at 0 K", "program": "dft", "known_error": "In our tests of r²SCAN on nine mostly stiff crystals without moments, the gap's dE/d ln V was on average 1.0 eV from the measured one and its dE/dP 7 meV per GPa, though a soft crystal's error per GPa can be many times that."}, "notes": ["The remaining notes are on the crystal's structure and ground state.", "The gap in r²SCAN is typically 20 to 30% too narrow, by our tests."], "values": {"gap_slope_with_pressure_meV_per_GPa": 72.8, "gap_slope_with_log_volume_eV": -4.16, "least_direct_gap_slope_with_log_volume_eV": -3.94, "hydrostatic_bulk_modulus_GPa": 57.1}, "measured": ["The measured bulk modulus is 60 GPa, the Hill average of bounds of 55 and 64 GPa, by surface acoustic waves, on a single crystal (Brown et al., 2006).", "Crystals usually soften as they warm, so a modulus that is measured at room temperature tends to lie below the true one at 0 K.", "Measured: bulk modulus 57.3 GPa (albite, literature value used as rock-model input).", "Measured: bulk modulus 56.9 GPa (albite, 298 K, adiabatic, Voigt-Reuss-Hill average).", "Measured: bulk modulus 55 GPa (low albite, single crystal, high-pressure X-ray diffraction)."], "structure": {"cell": {"a": 7.174, "b": 7.429, "c": 7.714, "alpha": 115.16, "beta": 107.47, "gamma": 100.48}, "sites": [["Na", "2i", 0.1448, 0.2747, 0.2521], ["Al", "2i", 0.2077, 0.842, 0.1764], ["Si", "2i", 0.237, 0.1823, 0.8252], ["Si", "2i", 0.3123, 0.5807, 0.7996], ["Si", "2i", 0.3595, 0.7965, 0.5599], ["O", "2i", 0.0338, 0.1225, 0.8656], ["O", "2i", 0.1898, 0.7063, 0.9198], ["O", "2i", 0.2245, 0.3288, 0.7176], ["O", "2i", 0.2599, 0.9683, 0.6704], ["O", "2i", 0.2679, 0.7081, 0.3108], ["O", "2i", 0.278, 0.5902, 0.5848], ["O", "2i", 0.3892, 0.1025, 0.3198], ["O", "2i", 0.4376, 0.317, 0.0538]], "relaxed_in": "r²SCAN", "starting_structure": "a measured one from the Crystallography Open Database"}, "ground_state": {"method": "r²SCAN", "program": "dft", "energy_above_hull_meV_per_atom": 0, "band_gap_eV": 5.73, "magnetic_order": "none"}, "notes_on_the_results": {"notes": ["With 2% less and more volume (steps of 0.02 in ln V), and the shape and atoms relaxed, the pressure changes by +1.22 and −1.06 GPa, which is a bulk modulus of 57.1 GPa. Each 1% of volume changes a by 0.19%, b by 0.25% and c by 0.32%, and the angles too.", "The r²SCAN gap changes by +85 meV when squeezed and by −81 meV when stretched, so dE/d ln V is −4.16 eV and dE/dP is 72.8 meV per GPa.", "The least direct gap changes by +80 meV when squeezed and by −77 meV when stretched, so its dE/d ln V is −3.94 eV and its dE/dP is 68.9 meV per GPa."]}, "run_times": {"this_property": ["r²SCAN relaxation in a fixed cell, 11 runs (26 atoms, 150 k-points): from 22 s (4 steps) to 44 s (5 steps) on 16 vCPUs (AMD EPYC), summing to 6.6 min.", "r²SCAN single point with band energies, 3 runs (26 atoms, 36 k-points, bands at 37 k-points): 9 to 15 s each on 16 vCPUs (AMD EPYC), summing to 33 s.", "Together these used 1.9 vCPU-hours."]}}